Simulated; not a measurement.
{"formula": "WMo2S6", "space_group": "P3m1", "property": "dielectric response", "method": {"name": "r²SCAN perturbation theory for the field, and r²SCAN+rVV10 finite displacements for the vibrations, at 0 K", "program": "dft", "known_error": "In our tests against measurements, in r²SCAN, electronic permittivities over 5, in transition metals' compounds, were typically 16% too high (12 crystals), and static ones under 20 in those compounds were 13% off (10, mostly measured at room temperature)."}, "notes": ["In our tests on crystals that have gaps under 1.5 eV and no Pb or Bi, the electronic permittivity was up to 40% off.", "The indices and the reflectance, at normal incidence, hold well below the gap and above the vibrations, and the polarisability is by Clausius and Mossotti's relation. A single permittivity is a mean over directions, and the single index and the reflectance follow from the mean electronic permittivity. The principal indices are listed lowest first, and the birefringence is their spread.", "Tensors have x along a and y in the plane of a and b, and a Born tensor is that of the atom at its site's listed position, with a row for each direction of the field. An element's sites are numbered in the structure's order.", "The listed frequencies are harmonic, at Γ and transverse, with each degenerate set given once. Stability away from Γ wasn't calculated.", "The values leave out spin–orbit coupling."], "caution": "Some of these results are doubtful; see the notes after them.", "structure": {"cell": {"a": 3.171, "c": 19.266}, "sites": [["W", "1a", 0, 0, 0], ["Mo", "1a", 0, 0, 0.3538], ["Mo", "1b", "1/3", "2/3", 0.6765], ["S", "1a", 0, 0, 0.5958], ["S", "1a", 0, 0, 0.7573], ["S", "1b", "1/3", "2/3", 0.0811], ["S", "1b", "1/3", "2/3", 0.273], ["S", "1b", "1/3", "2/3", 0.4346], ["S", "1b", "1/3", "2/3", 0.9189]], "relaxed_in": "r²SCAN+rVV10", "starting_structure": "a calculated one from the Alexandria database"}, "values": {"static_permittivity": 10.9, "electronic_permittivity": 10.8, "ionic_permittivity": 0.06, "refractive_index": 3.29, "principal_refractive_indices": [2.227, 3.711, 3.711], "birefringence": 1.484, "reflectance_below_the_gap": 0.285, "electronic_polarisability_Å3_per_formula_unit": 30.7, "static_permittivity_tensor": [[13.9, 0, 0], [0, 13.9, 0], [0, 0, 4.97]], "electronic_permittivity_tensor": [[13.8, 0, 0], [0, 13.8, 0], [0, 0, 4.96]], "born_charges_e": [{"site": "W", "mean": -0.36, "tensor": [[-0.4, 0, 0], [0, -0.4, 0], [0, 0, -0.27]]}, {"site": "Mo1", "mean": -0.7, "tensor": [[-0.87, 0, 0], [0, -0.87, 0], [0, 0, -0.37]]}, {"site": "Mo2", "mean": -0.72, "tensor": [[-0.88, 0, 0], [0, -0.88, 0], [0, 0, -0.42]]}, {"site": "S1", "mean": 0.36, "tensor": [[0.44, 0, 0], [0, 0.44, 0], [0, 0, 0.21]]}, {"site": "S2", "mean": 0.36, "tensor": [[0.44, 0, 0], [0, 0.44, 0], [0, 0, 0.22]]}, {"site": "S3", "mean": 0.17, "tensor": [[0.2, 0, 0], [0, 0.2, 0], [0, 0, 0.12]]}, {"site": "S4", "mean": 0.35, "tensor": [[0.44, 0, 0], [0, 0.44, 0], [0, 0, 0.17]]}, {"site": "S5", "mean": 0.36, "tensor": [[0.43, 0, 0], [0, 0.43, 0], [0, 0, 0.2]]}, {"site": "S6", "mean": 0.18, "tensor": [[0.2, 0, 0], [0, 0.2, 0], [0, 0, 0.13]]}], "infrared_active_frequencies_cm-1": [5, 26, 37, 46, 285, 286, 296, 356, 384, 384, 411, 414, 424, 440, 471, 473], "permittivity_that_each_adds": [0.0, 0.0, 0.0, 0.0, 0.0, 0.0, 0.0, 0.01, 0.03, 0.03, 0.0, 0.0, 0.0, 0.0, 0.0, 0.0], "other_optical_frequencies_cm-1": [], "highest_polar_longitudinal_frequency_cm-1": 473}, "ground_state": {"method": "r²SCAN+rVV10", "program": "dft", "energy_above_hull_meV_per_atom": 8, "magnetic_order": "none"}, "notes_on_the_results": {"notes": ["Of the 0.06 that the ions add to the mean permittivity, 0.03 comes from the vibration at 384 cm⁻¹ (kinetic energy 60% S and 40% Mo), 0.03 from that at 384 cm⁻¹ (60% S and 40% Mo) and 0.01 from that at 356 cm⁻¹ (74% S and 26% W). The polar vibrations' mean frequency, weighted by what each adds and taken over inverse squares, is 386 cm⁻¹. That leaves out those under 356 cm⁻¹, which together add under 0.01.", "The lowest optical vibration's kinetic energy is 34% S, 33% W and 33% Mo, and the highest one's 61% S and 39% Mo.", "The lowest frequency is too near zero to tell whether the crystal would distort, since for such a vibration a real one under 20 cm⁻¹ can't be told from an imaginary one.", "In this method a strain lowers the structure's energy, so it is mechanically unstable, and these values are for it undistorted.", "The remaining notes are on the crystal's structure and ground state.", "At its size, the gap in r²SCAN+rVV10 is typically 20 to 40% too narrow, by our tests, and can be under half the real one."]}, "run_times": {"this_property": ["r²SCAN+rVV10 finite-difference Γ-point phonons with their ground state (9 atoms, 144 k-points): 48 s on 16 vCPUs (AMD EPYC).", "r²SCAN DFPT permittivity and Born charges with their ground state (9 atoms, 144 k-points, further k-points of its own for the field's response): 19 s on 16 vCPUs (AMD EPYC).", "Together these used 18 vCPU-minutes."]}}